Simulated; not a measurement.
{"formula": "CuAuSn", "space_group": "I4/mmm", "property": "vacancy", "of": {"defect": "Cu vacancy", "charge": 0}, "method": {"name": "r²SCAN supercell, relaxed in a fixed cell", "program": "dft", "known_error": "In 25 pure metals the vacancy's energy was 0.3 eV from the measured one on average and up to 1.1 eV off; no alloy or metallic compound was checked, and of magnetic compounds only two oxides, whose O vacancies were 0.3 and 0.9 eV too high."}, "notes": ["It is in a supercell of 54 atoms that repeats every 10.8 Å.", "The values leave out spin–orbit coupling."], "caution": "Some of these results are doubtful; see the notes after them.", "structure": {"cell": {"a": 4.109, "c": 12.839}, "sites": [["Cu", "4c", 0, 0.5, 0], ["Au", "4e", 0, 0, 0.1312], ["Sn", "4e", 0, 0, 0.3451]], "relaxed_in": "r²SCAN", "starting_structure": "a calculated one from the Materials Project"}, "values": {"formation_energy_with_its_atom_put_in_its_element_eV": 0.02, "the_same_with_no_atom_moved_eV": 0.15, "element_as": "fcc Cu (space group Fm-3m)", "change_of_net_moment_muB": 0.0}, "ground_state": {"method": "r²SCAN", "program": "dft", "energy_above_hull_meV_per_atom": 24, "magnetic_order": "none"}, "notes_on_the_results": {"notes": ["The energy with no atom moved is rough, since it adds the gain by relaxing as found on the relaxation's coarser k-points.", "Relaxing moves the nearest atoms: 4 Au by 0.13 Å inwards; 4 Sn by 0.05 Å inwards; 4 Cu by 0.11 Å outwards.", "The final run's finer k-points lowered the vacancy's energy by 0.10 eV, which is included. A learned potential (PET-OMat) gave DFT its first guess, and found no other low minimum by pushing the atoms around this vacancy.", "The crystal lies above a mixture that has elemental Cu, so Cu's chemical potential in it may be above the element's, which would raise the energy by as much."]}, "run_times": {"this_property": ["The learned potential PET-OMat, relaxations of a supercell with a vacancy (53 atoms, 1 defect position): 26 s on 16 vCPUs (AMD EPYC).", "r²SCAN relaxation in a fixed cell, 2 runs (3×3×3 k-mesh, 4 steps): 47 s (54 atoms) and 97 s (53 atoms) on 16 vCPUs (Intel Xeon).", "r²SCAN single point, 4 runs (53 atoms): from 33 s (3×3×3 k-mesh) to 3.1 min (192 k-points) on 16 vCPUs, summing to 6.0 min.", "r²SCAN single point, 2 runs (6 atoms): 10 s (243 k-points) and 35 s (1,728 k-points) on 4 vCPUs (Intel Xeon).", "Together these used 2.4 vCPU-hours.", "Its runs, timed or not, include those on the perfect crystal, but not any shared ones behind its element's energy."]}}